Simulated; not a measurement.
{"formula": "HfRhZn11", "space_group": "C2/m", "property": "relaxed structure and formation energy", "method": {"name": "r²SCAN", "program": "dft", "known_error": "On alloys and other crystals with few anions or none in our tests, it missed measured formation enthalpies by 0.05 eV per atom and volumes by 1.5% on average. Its competing phases and elements may have used any of our builds. Put on one zero, their energies agreed within 0.13 meV per atom in nine of ten, but about one magnetic run in fifty ended in another state."}, "notes": ["A learned potential took the relaxation's first steps, and DFT finished it. No distortion of lower symmetry was looked for, except any that an order of spins or orbitals brings, so the crystal may be unstable against one.", "The values with spin–orbit coupling rest on a further run, with no atom moved. All the others leave it out.", "The hull is built from a list of measured and predicted phases of these elements, in the same method. Most of those were relaxed by a learned potential and then loosely by DFT, which in a few left the potential's cell as it was.", "In our tests the cohesive energies of 22 transition metals missed by 0.4 eV per atom on average, and a compound carries its elements' errors in proportion.", "The states at the Fermi level are averaged over about 0.1 eV.", "A label such as Zn1 counts that element's sites, in the structure's order.", "The formation energy is relative to hcp Hf, fcc Rh and hcp Zn.", "Our list of phases has no other structure of this formula, so none was compared."], "values": {"formation_energy_eV_per_atom": -0.189, "energy_above_hull_meV_per_atom": 59, "cohesive_energy_eV_per_atom": 2.34, "band_gap_eV": 0.0, "states_at_fermi_level_per_eV_per_atom": 0.32, "unenhanced_sommerfeld_coefficient_mJ_per_K2_per_mol_of_atoms": 0.75, "density_g_per_cm3": 8.79, "volume_Å3_per_atom": 14.55, "magnetic_order": "none", "formation_energy_with_spin_orbit_eV_per_atom": -0.188, "band_gap_with_spin_orbit_eV": 0.0, "states_at_fermi_level_with_spin_orbit_per_eV_per_atom": 0.32, "dimensions_of_bonding": 3, "is_polar": false, "nearest_neighbours_Å": {"Zn–Zn": 2.51, "Rh–Zn": 2.52, "Hf–Zn": 3.02}, "neighbours": {"Hf": "18 Zn at 3.02 to 3.32 Å and 2 Rh at 3.28 Å", "Rh": "10 Zn (2 at 2.52, 4 at 2.55 and 4 at 2.59 Å) and 2 Hf at 3.28 Å [icosahedron]", "Zn1": "8 Zn (4 at 2.51 and 4 at 2.69 Å), 2 Rh at 2.52 Å and 2 Hf at 3.32 Å [icosahedron]", "Zn2": "10 Zn at 2.52 to 2.68 Å and 2 Hf at 3.32 Å [icosahedron]", "Zn3": "9 Zn at 2.51 to 2.85 Å, 1 Rh at 2.55 Å and 2 Hf at 3.10 and 3.12 Å [distorted icosahedron]", "Zn4": "1 Rh at 2.59 Å, 11 Zn at 2.62 to 3.15 Å and 1 Hf at 3.02 Å"}, "lowest_mixture_of_other_formulas": [{"formula": "HfRh2Zn20", "space_group": "Fd-3m", "share_of_atoms": 0.81, "formation_energy_eV_per_atom": -0.242, "structure_is_by_analogy": true}, {"formula": "Hf6Zn23", "space_group": "Fm-3m", "share_of_atoms": 0.17, "formation_energy_eV_per_atom": -0.219, "structure_is_from": "Alexandria"}, {"formula": "HfRhZn", "space_group": "Cmcm", "share_of_atoms": 0.019, "formation_energy_eV_per_atom": -0.742, "structure_is_from": "Alexandria"}], "energy_above_that_mixture_meV_per_atom": 59}, "structure": {"cell": {"a": 5.05, "b": 12.282, "c": 6.557, "beta": 111.58}, "sites": [["Hf", "2a", 0, 0, 0], ["Rh", "2c", 0, 0, 0.5], ["Zn", "2d", 0, 0.5, 0.5], ["Zn", "4e", 0.25, 0.25, 0], ["Zn", "8j", 0.1029, 0.3945, 0.2098], ["Zn", "8j", 0.16, 0.1736, 0.3511]], "relaxed_in": "r²SCAN", "before_relaxation": {"source": "a calculated one from the Alexandria database", "space_group": "C2/m", "cell": {"a": 5.152, "b": 12.484, "c": 6.593, "beta": 111.46}, "sites": [["Hf", "2a", 0, 0, 0], ["Rh", "2c", 0, 0, 0.5], ["Zn", "2d", 0, 0.5, 0.5], ["Zn", "4e", 0.25, 0.25, 0], ["Zn", "8j", 0.1047, 0.3946, 0.2098], ["Zn", "8j", 0.1606, 0.173, 0.3506]]}}, "notes_on_the_results": {"notes": ["No lower state came from starting with parallel or opposed spins."]}, "run_times": {"relaxation_and_ground_state": ["The learned potential PET-MAD, first guess at the structure, which DFT may not use (13 atoms): 13 s on 4 vCPUs (AMD EPYC).", "r²SCAN single point, 2 runs (13 atoms): 25 s (48 k-points, spin-polarised) and 35 s (192 k-points, light settings) on 4 vCPUs (Intel Xeon).", "r²SCAN single point, 8 runs: from 8 s (13 atoms, 192 k-points, spin-polarised, light settings) to 63 s (26 atoms, 96 k-points, spin-polarised, light settings) on 16 vCPUs, summing to 3.8 min.", "r²SCAN relaxation, 2 runs (13 atoms): 24 s (480 k-points, 4 steps) and 37 s (240 k-points, 5 steps) on 16 vCPUs (Intel Xeon).", "r²SCAN single point with band energies (13 atoms, 240 k-points, bands at 338 k-points): 26 s on 16 vCPUs (Intel Xeon).", "r²SCAN single point with density of states (13 atoms, 108 k-points, 864-point k-mesh for the density of states): 19 s on 16 vCPUs (Intel Xeon).", "r²SCAN+SOC single point with density of states (13 atoms, 108 k-points, 864-point k-mesh for the density of states): 72 s on 16 vCPUs (Intel Xeon).", "Together these used 1.9 vCPU-hours."]}}